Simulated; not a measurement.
{"formula": "YPd5Ga", "space_group": "P4/mmm", "property": "orbital make-up of the electronic states", "method": {"name": "r²SCAN, with Löwdin's projections of the states", "program": "our DFT code", "known_error": "In our tests on 61 crystals, our DFT code and VASP agreed within 0.05 eV on a centre and 1 point on a share nine times in ten, but another choice of orbitals often changes a share by 10 to 60% of itself, and typically moves a centre by 0.1 eV, or by 0.3 for an early metal's d and 0.7 for a metal's p."}, "notes": ["Our DFT code projects the states on free atoms' orbitals, made orthogonal by Löwdin's method, and our own script averages over energy, so counts and shares are approximate.", "A shell's centre is the mean energy of the middle 80% of its filled states, over all its element's atoms, and its marks are the means around their 10% and 90% points. Its count includes its share of the bonds, so a formally empty shell has one too.", "Energies are from the Fermi level, and states are counted down to −12 eV, or −17 for Y 4d, Ga 4s and Ga 4p. A shell may have gaps between its marks, so its centre is a mean and needn't be a level. Weight in a distant band can pull a mark far out, and the centre too.", "Densities of states are of both spins, and are converged to about 5%, except beside narrow peaks and in dips. Those at the Fermi level are averaged over about 0.1 eV, so beside a steep edge they take in its tail.", "The rest of the states lies in shells that aren't named, such as most elements' outer s, or in no orbital, as between the atoms. Most metals' empty p shells aren't projected on, so their neighbours' counts and shares take in part of that weight.", "The d shell of Y is wide enough to take in part of the neighbours' states, so its weight in the filled states and at the Fermi level can be too high."], "structure": {"cell": {"a": 4.085, "c": 7.067}, "sites": [["Y", "1a", 0, 0, 0], ["Pd", "1c", 0.5, 0.5, 0], ["Pd", "4i", 0, 0.5, 0.292], ["Ga", "1d", 0.5, 0.5, 0.5]], "relaxed_in": "r²SCAN", "starting_structure": "a calculated one from the Alexandria database"}, "values": {"filled_shells": {"Y 4d": {"electrons_per_atom": 2.0, "centre_eV": -2.64, "lower_mark_eV": -4.3, "upper_mark_eV": -0.4}, "Pd 4d": {"electrons_per_atom": 9.3, "centre_eV": -2.54, "lower_mark_eV": -4.1, "upper_mark_eV": -1.0}, "Ga 4s": {"electrons_per_atom": 1.1, "centre_eV": -6.96, "lower_mark_eV": -8.0, "upper_mark_eV": -2.3}, "Ga 4p": {"electrons_per_atom": 2.1, "centre_eV": -3.01, "lower_mark_eV": -4.8, "upper_mark_eV": -0.5}}, "states_at_the_fermi_level_per_eV_per_atom": 0.29, "mean_states_per_eV_per_atom_in_ranges_from_the_fermi_level": {"−1.5 to 0 eV": 1.03, "−0.3 to 0 eV": 0.37, "0 to 0.3 eV": 0.25, "0 to 1.5 eV": 0.17}, "shares_at_the_fermi_level_percent": {"Pd 4d": 26, "Y 4d": 24, "Ga 4p": 18, "Ga 4s": 3, "the rest": 29}, "states_at_the_fermi_level_per_eV_per_atom_of_its_element": {"Y 4d": 0.48, "Pd 4d": 0.11, "Ga 4s": 0.07, "Ga 4p": 0.37}}, "ground_state": {"method": "r²SCAN", "program": "our DFT code", "energy_above_hull_meV_per_atom": 50, "magnetic_order": "none"}, "notes_on_the_results": {"notes": ["Within 1.5 eV of the Fermi level the density of states, per eV and atom and averaged over about 0.1 eV, is highest (1.91) at the lower end of that range. Within 1.5 eV of the Fermi level it is lowest (0.13) at +1.25 eV."]}, "run_times": {"this_property": ["Our DFT code, r²SCAN single point with density of states (7 atoms, 405 k-points, 2,560-point k-mesh for the density of states): 59 s on 4 vCPUs (Intel Xeon)."]}}